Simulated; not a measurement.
{"formula": "BaCe(CO3)2F", "space_group": "R-3m", "property": "a calculation that gave no result", "of": {"calculation": "the dielectric response"}, "method": {"name": "the dielectric response, for the crystal as relaxed in r²SCAN+U (U = 1 eV on Ce)", "program": "dft"}, "notes": ["Perturbation theory here doesn't take r²SCAN+U with spin. So this calculation moves atoms for the vibrations and the Born charges, and takes the electronic permittivity from HSE06, or failing that from PBEsol. It also repeats the whole in PBEsol, for comparison.", "The remaining notes are on the crystal's structure and ground state.", "In our tests on UO₂, CeO₂ and CeF₃, the gap in r²SCAN+U was about 1 to 3 eV too narrow (against the measured gaps in Chen and Kaltsoyannis, J. Phys. Chem. C 126, 11426, 2022; Lukens et al., Chemical Science, 2023; and Itoh et al., Journal of Luminescence, 2009).", "r²SCAN+U can choose the wrong magnetic order, or give one to a crystal that really has none."], "caution": "The crystal's structure or ground state is in some doubt; see the notes after the results.", "structure": {"cell": {"a": 5.078, "c": 38.152}, "sites": [["Ba", "3a", 0, 0, 0], ["Ba", "3b", 0, 0, 0.5], ["Ce", "6c", 0, 0, 0.2449], ["C", "6c", 0, 0, 0.1075], ["C", "6c", 0, 0, 0.3734], ["O", "18h", 0.1459, 0.8541, 0.3727], ["O", "18h", 0.1457, 0.8543, 0.1066], ["F", "6c", 0, 0, 0.1837]], "relaxed_in": "r²SCAN+U (U = 1 eV on Ce)", "starting_structure": "a measured one from the Crystallography Open Database"}, "ground_state": {"method": "r²SCAN+U", "program": "dft", "energy_above_hull_meV_per_atom": 2, "magnetic_order": "ferromagnetic", "kind_of_order_is_decided_in_this_method": false}, "notes_on_the_results": {"notes": ["With an atom moved, the magnetic atoms' orbitals changed their filling, so the response couldn't be followed.", "The remaining notes are on the crystal's structure and ground state.", "The magnetic order is undecided, since the lowest states are too close to rank with confidence."]}, "run_times": {"this_calculation": ["r²SCAN+U single point with Berry-phase polarisation, 4 runs (22 atoms, 6×6×6 k-mesh, spin-polarised): 74 s to 5.2 min each on 16 vCPUs (AMD EPYC), summing to 13 min."]}}